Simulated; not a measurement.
{"formula": "SrPd2Ge2", "space_group": "I4/mmm", "property": "surface energy and work function", "of": {"face": "(1 0 3)", "termination": "Pd, with Ge at 0.38 Å beneath it as cut"}, "method": {"name": "r²SCAN on a slab", "program": "dft", "known_error": "In our r²SCAN tests, work functions were 0.2 eV too low on average and up to 0.7 (37 faces of 16 crystals), and five elements' mean surface energies within 21% of measurement; compounds' are untested."}, "notes": ["The surface stress is rough: in our test on one face of a metal, it went from 0.8 to 1.9 N/m with the mesh and the thickness.", "The slab is bare and stoichiometric. A learned potential (PET-OMat) chose its cut and starting positions, from which r²SCAN relaxed it. A reconstruction may have been missed, and no other thickness was tried."], "values": {"surface_energy_J_per_m2": 0.8, "work_function_eV": 3.63, "tensile_surface_stress_averaged_over_directions_N_per_m": 0.3, "outer_atoms_move_out_from_slab_middle_A": {"Pd": -0.37}}, "structure": {"cell": {"a": 4.41, "c": 10.233}, "sites": [["Sr", "2a", 0, 0, 0], ["Pd", "4d", 0, 0.5, 0.25], ["Ge", "4e", 0, 0, 0.3702]], "relaxed_in": "r²SCAN", "starting_structure": "a calculated one from the Materials Project", "slab": {"atoms": 30, "thickness_A": 16.2, "surface_cell": {"a": 4.41, "b": 8.65, "gamma": 104.8}}}, "ground_state": {"method": "r²SCAN", "program": "dft", "energy_above_hull_meV_per_atom": 0, "magnetic_order": "none"}, "notes_on_the_results": {"notes": ["The cut breaks 16.3 Sr–Pd (3.38 Å), 10.8 Sr–Ge (3.39 Å), 5.4 Pd–Ge (2.52 Å), 5.4 Pd–Pd (3.12 Å) and 2.7 Ge–Ge (2.66 Å) bonds per nm², for the two new faces together."]}, "run_times": {"this_property": ["The learned potential PET-OMat, first guess at the structure, which DFT may not use (5 atoms): 17 s on 4 vCPUs (Intel Xeon).", "The learned potential PET-OMat, screening and relaxations of candidate slabs, 3 runs (at most 112 atoms): from 36 s (1 face) to 3.0 min (12 faces) on 16 vCPUs (AMD EPYC), summing to 4.3 min.", "r²SCAN relaxation in a fixed cell, 5 runs (cell with vacuum): from 20 s (15 atoms, 81 k-points, 4 steps) to 87 s (40 atoms, 35 k-points, 4 steps) on 16 vCPUs (AMD EPYC), summing to 5.0 min.", "r²SCAN single point, 6 runs: from 23 s (10 atoms, 1,053 k-points) to 2.0 min (40 atoms, 70 k-points, cell with vacuum) on 16 vCPUs (AMD EPYC), summing to 6.2 min.", "r²SCAN single point, 4 runs: from 23 s (5 atoms, 13×13×13 k-mesh) to 96 s (5 atoms, 2,275 k-points) on 4 vCPUs (AMD EPYC), summing to 4.1 min.", "Together these used 4.4 vCPU-hours.", "These runs were for 5 cuts of its faces together."]}}